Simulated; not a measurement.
{"formula": "C8H2O3Br2", "space_group": "P-1", "property": "Bader charges", "method": {"name": "r²SCAN+rVV10, with Bader's analysis of the density", "program": "our DFT code", "known_error": "In our tests on over 100 crystals, our DFT code's and VASP's mean charges of an element differed by 0.01 e in the median, and by about 0.3 e at most, in perchlorates, where our DFT code's match a calculation with all the electrons."}, "notes": ["Sites are numbered by element in the order of the structure's list, and are given only where an element's atoms differ by 0.05 e or more.", "A Bader charge is not an oxidation state: in a salt it's usually smaller, and in an alloy it also counts how the atoms share the space.", "Our own script averages the atoms' charges, and gives any maximum of the density on a bond between two like atoms of a non-metal or metalloid to those atoms.", "The remaining notes are on the crystal's structure and ground state.", "In a crystal of molecules, the gap in r²SCAN+rVV10 was typically 35 to 45% narrower than by G₀W₀ in our tests."], "values": {"mean_charges_e": {"C": 0.39, "H": 0.16, "O": -1.17, "Br": 0.01}, "charges_of_unlike_sites_e": {"C1": 0.06, "C2": -0.06, "C3": -0.06, "C4": -0.01, "C5": 0.05, "C6": -0.01, "C7": 1.59, "C8": 1.59, "O1": -1.2, "O2": -1.2, "O3": -1.1}, "mean_basin_volumes_Å3": {"C": 8.8, "H": 5.5, "O": 17.4, "Br": 33.6}}, "structure": {"cell": {"a": 7.236, "b": 7.438, "c": 8.335, "alpha": 104.99, "beta": 109.04, "gamma": 92.84}, "sites": [["C", "2i", -0.0006, 0.1615, 0.2888], ["C", "2i", 0.0303, 0.7042, 0.4221], ["C", "2i", 0.0788, 0.2123, 0.4736], ["C", "2i", 0.1897, 0.8015, 0.7855], ["C", "2i", 0.2196, 0.6643, 0.4998], ["C", "2i", 0.2961, 0.7154, 0.6829], ["C", "2i", 0.3134, 0.8384, 0.9725], ["C", "2i", 0.4887, 0.6963, 0.804], ["H", "2i", 0.0836, 0.0963, 0.2092], ["H", "2i", 0.301, 0.5959, 0.4188], ["O", "2i", 0.2859, 0.9117, 0.1071], ["O", "2i", 0.3717, 0.3678, 0.222], ["O", "2i", 0.4914, 0.7726, 0.9768], ["Br", "2i", 0.0744, 0.3533, 0.8265], ["Br", "2i", 0.3367, 0.166, 0.5799]], "relaxed_in": "r²SCAN+rVV10", "starting_structure": "a measured one from the Crystallography Open Database"}, "ground_state": {"method": "r²SCAN+rVV10", "program": "our DFT code", "energy_above_hull_meV_per_atom": 235, "magnetic_order": "none"}, "notes_on_the_results": {"notes": ["The remaining notes are on the crystal's structure and ground state.", "Its volume ends 6% smaller than in the measured structure from which it began. The calculation leaves out thermal and zero-point expansion."]}, "run_times": {"this_property": ["Our DFT code, r²SCAN+rVV10 single point with Bader charges (30 atoms, 100 k-points): 26 s on 16 vCPUs (AMD EPYC)."]}}